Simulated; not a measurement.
{"formula": "NpFe", "space_group": "Fd-3m", "property": "Mössbauer parameters", "of": {"nucleus": "237Np"}, "method": {"name": "r²SCAN", "program": "dft", "known_error": "In our tests its isomer shifts missed 6 measured ones by 6 mm/s on average, of a range of 92."}, "notes": ["The parameters are for atoms at rest. They are calculated with harder PAW data than usual. Velocities are for the γ ray of 59.54 keV.", "The isomer shift is against NpAl₂, from the density at the nucleus by a straight line that is fitted to the measured shifts of 6 sites. So few sites, of which only one is in a metal, make the known error itself unsure. The one of Np(VI) was missed by 16 mm/s when it was left out of the fit.", "The remaining notes are on the crystal's structure and ground state.", "r²SCAN puts the magnetic metals Cr, Fe and Co too low in energy beside many of their compounds, so one that has been made can seem unstable, most of all where that element is among its competing phases.", "A partly filled 5f shell has several states in r²SCAN, and a calculation can end in one that is up to 0.1 eV per atom above the lowest, with another gap and another ranking of the magnetic orders. In our tests, r²SCAN's volumes for metals with moments on uranium, plutonium or americium ran from 6% too small to 15% too large.", "The ground state's moments on neptunium are the spins alone, without the orbital moments that spin–orbit coupling brings. The real moments on neptunium, and their order, may be quite different, and in many such metals they vanish.", "DFT can miss strong correlation in the 5f bands of neptunium, so the real states at the Fermi level may be quite different.", "r²SCAN can give a metal moments that are too large, or that the real one lacks, and can choose the wrong order."], "structure": {"origin_choice": 2, "cell": {"a": 6.307}, "sites": [["Np", "8a", 0.125, 0.125, 0.125], ["Fe", "8b", 0.375, 0.375, 0.375]], "relaxed_in": "r²SCAN", "starting_structure": "a calculated one from the Alexandria database"}, "values": {"sites": {"Np": {"isomer_shift_mm_per_s": -28, "quadrupole_coupling_mm_per_s": 0}}}, "ground_state": {"method": "r²SCAN", "program": "dft", "energy_above_hull_meV_per_atom": 29, "magnetic_order": "ferrimagnetic"}, "notes_on_the_results": {"notes": ["No hyperfine field is given, since at Np it usually comes mostly from the 5f electrons' orbital moment, which needs spin–orbit coupling."]}, "run_times": {"this_property": ["r²SCAN single point with electric field gradients (4 atoms, 25×25×25 k-mesh, spin-polarised, 800 eV cutoff): 2.0 min on 16 vCPUs (Intel Xeon).", "r²SCAN single point with electric field gradients (4 atoms, 18×18×18 k-mesh, spin-polarised, 800 eV cutoff): 2.6 min on 4 vCPUs (Intel Xeon).", "Together these used 42 vCPU-minutes."]}}